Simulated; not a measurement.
{"formula": "Nb2FeP", "space_group": "P2_1/m", "property": "plasma frequency and Fermi velocity", "method": {"name": "r²SCAN", "program": "The DFT code and BoltzTraP2 26.3.1", "known_error": "In our tests on 28 metals, its plasma frequencies missed the measured ones by 13% in the median and were mostly too high, most of all in the magnets Fe and FeSn, at 1.7 and 2.6 times the measured."}, "notes": ["BoltzTraP2 interpolated the bands from 3682 irreducible k-points. The sums over the Fermi surface are at 300 K, without spin–orbit coupling, averaged over magnetic domains. The plasma frequency is Drude's, unscreened. All electrons are taken to have one mean free path λ, which isn't calculated. Correlations that make electrons heavier are left out.", "These are the figures of the magnetic order that is given, and can change much with that order.", "The remaining notes are on the crystal's structure and ground state.", "r²SCAN puts the magnetic metals Cr, Fe and Co too low in energy beside many of their compounds, so one that has been made can seem unstable, most of all where that element is among its competing phases.", "r²SCAN can give a metal moments that are too large, or that the real one lacks, and can choose the wrong order."], "values": {"plasma_frequency_eV": 2.35, "rms_fermi_velocity_1e5_m_per_s": 2.67, "resistivity_times_mean_free_path_1e-16_ohm_m2": 25.5, "lowest_plasma_frequency_eV": 1.94, "highest_plasma_frequency_eV": 2.6, "resistivity_times_mean_free_path_along_best_axis_1e-16_ohm_m2": 21.6, "resistivity_times_mean_free_path_along_worst_axis_1e-16_ohm_m2": 33.9}, "structure": {"cell": {"a": 4.985, "b": 3.574, "c": 7.074, "beta": 110.75}, "sites": [["Nb", "2e", 0.2193, 0.25, 0.4284], ["Nb", "2e", 0.7217, 0.25, 0.9268], ["Fe", "2e", 0.1335, 0.25, 0.795], ["P", "2e", 0.6393, 0.25, 0.2889]], "relaxed_in": "r²SCAN", "starting_structure": "a calculated one from the Alexandria database"}, "ground_state": {"method": "r²SCAN", "program": "dft", "energy_above_hull_meV_per_atom": 117, "magnetic_order": "antiferromagnetic"}, "notes_on_the_results": {"notes": ["The plasma frequency is 2.60 eV along b, 2.45 along [101] and 1.94 at 20° from a, with a root mean square of 2.35. On their own k-mesh, these sums have 0.44 states per eV and atom at the Fermi level.", "The resistivity times λ is 21.6 × 10⁻¹⁶ Ω m² along b, 24.0 along [101] and 33.9 at 19° from [10−1], with a harmonic mean of 25.5."]}, "run_times": {"this_property": ["r²SCAN single point with band energies, 15 runs (16 atoms, 441 k-points, spin-polarised): from 55 s (bands at 170 k-points) to 96 s (bands at 416 k-points) on 16 vCPUs (AMD EPYC), summing to 18 min.", "BoltzTraP2, band interpolation and Boltzmann transport, 3 runs (16 atoms, 16 bands): from 3 s (170 irreducible k-points) to 9 s (1,250 irreducible k-points) on 4 vCPUs (AMD EPYC), summing to 17 s.", "BoltzTraP2, band interpolation and Boltzmann transport (16 atoms, 16 bands, 3,682 irreducible k-points): 29 s on 32 vCPUs (Intel Xeon).", "Together these used 5.0 vCPU-hours."]}}